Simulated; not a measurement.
{"material": "amorphous Co₆₈Nb₁₈Sc₁₄", "nominal_atomic_percent": {"Co": 68.0, "Nb": 18.0, "Sc": 14.0}, "how_its_cells_were_made": "The learned potential PET-OMat-S 1.0 cooled 4 melts of about 100 atoms (starting temperature 1700 to 1800 K) at 13 to 15 K/ps, with its pressure corrected to DFT's, to 45% of their starting temperature, and then to 300 K in a few ps. VASP, in r²SCAN at one k-point, with collinear spin from a ferromagnetic start, then relaxed each glass's atoms and volume at 0 K. So fast a quench leaves more disorder than a real glass has, and the composition may really crystallise or unmix.", "cell": "Number 1 of 4. One cell's values scatter about the glass's.", "atoms_in_the_cell": {"Co": 68, "Nb": 18, "Sc": 14}, "structure": {"method": "A learned potential's quench, relaxed in r²SCAN by VASP.", "cubic_cell_side_angstrom": 11.066, "positions_angstrom": {"Co": [[9.58, 1.3, 2.73], [7.95, 6.24, 3.8], [7.91, 3.44, 3.64], [3.76, 1.71, 8.37], [3.56, 2.07, 10.92], [5.34, 3.0, 7.24], [4.35, 6.29, 1.17], [1.39, 9.88, 0.29], [9.73, 3.36, 9.95], [0.22, 6.91, 8.65], [8.95, 7.27, 8.38], [4.77, 5.17, 7.65], [7.13, 1.01, 3.4], [4.23, 0.17, 6.08], [10.35, 1.78, 8.12], [10.28, 0.01, 6.56], [1.65, 8.3, 3.97], [5.29, 6.85, 3.5], [2.45, 6.39, 2.4], [1.94, 10.25, 2.52], [0.46, 5.71, 1.18], [2.01, 4.07, 3.21], [7.36, 4.52, 10.67], [3.47, 3.97, 9.24], [0.94, 4.75, 9.83], [0.03, 9.38, 5.18], [7.24, 0.41, 10.42], [0.08, 0.54, 4.32], [10.81, 9.09, 7.7], [7.75, 3.0, 6.87], [5.44, 9.19, 6.84], [4.95, 0.33, 10.02], [9.21, 8.04, 4.45], [1.72, 3.34, 7.56], [4.63, 6.96, 6.18], [2.29, 10.5, 4.72], [3.61, 2.46, 2.32], [5.11, 3.84, 0.76], [5.8, 10.18, 0.97], [8.87, 10.89, 8.55], [3.57, 0.05, 1.03], [8.06, 9.1, 0.52], [8.86, 10.5, 4.22], [8.45, 6.64, 6.26], [6.65, 7.79, 5.27], [1.78, 8.96, 8.87], [7.64, 7.04, 10.4], [3.93, 10.24, 8.22], [0.09, 2.46, 6.01], [6.08, 7.85, 0.99], [0.98, 4.67, 5.6], [4.26, 4.73, 2.97], [7.93, 11.04, 1.63], [4.47, 8.91, 4.67], [6.07, 1.99, 5.29], [8.95, 7.27, 1.67], [9.25, 4.76, 2.21], [4.19, 7.68, 8.39], [8.17, 2.1, 9.01], [0.27, 10.85, 9.11], [10.83, 3.45, 0.88], [2.5, 0.15, 9.87], [1.03, 8.01, 1.56], [2.09, 1.67, 4.09], [5.75, 2.96, 3.06], [5.62, 1.41, 1.15], [6.49, 10.52, 5.17], [6.53, 7.21, 7.67]], "Nb": [[2.59, 8.68, 6.51], [2.59, 4.25, 0.73], [8.66, 1.5, 5.44], [2.77, 6.21, 4.78], [9.67, 5.69, 10.65], [5.23, 5.93, 10.06], [3.83, 8.6, 2.35], [5.8, 2.72, 9.76], [6.74, 5.5, 1.79], [10.54, 4.47, 7.83], [2.36, 5.87, 7.7], [1.25, 2.34, 9.73], [7.05, 8.96, 3.11], [9.25, 4.55, 5.37], [6.37, 0.58, 7.61], [10.84, 3.18, 3.64], [0.0, 6.97, 6.24], [8.33, 9.35, 6.53]], "Sc": [[4.57, 0.31, 3.47], [1.25, 1.45, 1.62], [10.93, 6.33, 3.48], [10.31, 9.57, 2.43], [6.73, 9.15, 9.3], [7.55, 4.94, 8.27], [9.89, 0.67, 10.95], [3.96, 9.0, 10.56], [3.51, 3.18, 5.48], [2.13, 6.89, 10.55], [6.15, 4.91, 5.2], [10.29, 8.63, 10.38], [1.73, 0.6, 7.05], [7.97, 2.66, 1.08]]}}, "density": {"method": "The volume that VASP's r²SCAN gave after the learned potential's quench.", "known_error": "Against 31 measured amorphous metals it was 3% high on average, and its root-mean-square error in a change was 9%.", "g_per_cm3": 7.73}}